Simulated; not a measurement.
{"formula": "BaAg3Zn", "space_group": "P6_3/mmc", "property": "electric field gradients and quadrupole couplings", "method": {"name": "r²SCAN", "program": "dft", "known_error": "In our tests on 74 crystals, 83 quadrupole couplings of various elements lay typically 10% from the measured ones, and within 25% four times in five, though small ones can be far off."}, "caution": "Some of these results are doubtful; see the notes after them.", "values": {"sites": null}, "structure": {"cell": {"a": 6.741, "c": 6.014}, "sites": [["Ba", "2c", "1/3", "2/3", 0.25], ["Ag", "6h", 0.8087, 0.6174, 0.25], ["Zn", "2a", 0, 0, 0]], "relaxed_in": "r²SCAN", "starting_structure": "a calculated one from the Alexandria database"}, "ground_state": {"method": "r²SCAN", "program": "dft", "energy_above_hull_meV_per_atom": 102, "magnetic_order": "none"}, "notes_on_the_results": {"notes": ["The gradients are for atoms at rest. Vzz is the tensor's principal value of largest size, in 10²¹ V/m², and η its asymmetry. C_Q is the size of eQVzz/h, for ⁶⁷Zn, which has spin 5/2 and Q = +122 mb (Stone, IAEA, INDC(NDS)-0833, 2021). None is given as a value, since a gradient at Zn didn't settle.", "The gradient at Zn didn't settle, since its Vzz of about +0.74 changes by 0.23 on a coarser mesh of k-points.", "Vzz at other sites: Ba −5.26, Ag −11.4.", "At another element's site that isn't called unsure, a coarser mesh of k-points may change the gradient by up to a quarter, or by 0.04 × 10²¹ V/m² where it is small."]}, "run_times": {"this_property": ["r²SCAN single point with electric field gradients, 2 runs (10 atoms): 23 s (1,100 k-points) and 28 s (2,016 k-points) on 16 vCPUs (Intel Xeon)."]}}